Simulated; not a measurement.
{"fragment": "CH3CCHC", "formula": "C4H4", "face": "NiSi(111)", "about": "Part of a network of reactions for the thermal atomic layer deposition of NiSi on itself. The slab was cut from the crystal at rev-vdW-DF2's lattice (a = 5.156, b = 3.364, c = 5.600 Å), and is 8.2 Å thick, with its lowest 57% of atoms held and Ni and Si outermost. In rev-vdW-DF2 it had the lowest surface energy, by only 1 to 3%, of 39 endings of 9 low-index faces that aren't polar, each in its smallest cell, at chemical potentials midway between those of the film's equilibria with its two neighbouring solids. In rev-vdW-DF2's tests of this slab with Cl, CO and an adatom, a finer k-mesh than the energies' moved an energy of adsorption by up to 0.01 eV (0.8%), a wider cell (where the site was the same) by 0.009 eV (0.7%), and more held layers by 0.03 eV (2.3%), where the percentages are of those energies' mean size.", "method": "Plane-wave PAW DFT. rev-vdW-DF2 made the structures and vibrations, from starts that learned potentials proposed, and r²SCAN+rVV10, optB88-vdW and RPBE are single points on those structures. optB88-vdW is close kin to rev-vdW-DF2, so their agreement shows little, and RPBE has no dispersion, so it binds large fragments too weakly. A star marks what is adsorbed. Each fragment is alone in its cell on a clean face, where a film that grows is crowded and rough. Energies are electronic, with no zero-point energy unless they say so. The slab is Ni42Si48, with its lowest 51 atoms held, in a cell of 1.16 nm² by 25 Å, with a dipole correction. Its k-mesh is 2×2 shifted for structures and 3×3 shifted for energies, which are extrapolated from a Gaussian smearing of 0.2 eV. Each energy had a search for lower electronic states. rev-vdW-DF2's also tested for a magnet, and the other methods have spin only where it found one. Free molecules and solids were relaxed in rev-vdW-DF2 too, in cells and meshes of their own, and each method has one cutoff for them and the slab. Atoms count as bonded within 1.22 times the sum of their covalent radii plus 0.1 Å, and hollows of different stacking aren't told apart. Wavenumbers are with the slab held still, so by the reduced mass the stretch of a bond to one of its atoms is too low, by up to about half where that atom is much the lighter.", "search": "The learned potential PET-MAD relaxed 112 starts, which were made by docking it at random sites. It then tried 64 changes to the lowest. Another learned potential relaxed 144 more starts. DFT relaxed 5 of the proposed structures.", "known_errors": ["Against 9 binding energies of H, O and small molecules on Ru, Rh and Ir, derived from measurements, the mean absolute error was 0.33 eV (29% of the mean size) in rev-vdW-DF2, 0.49 (43%) in r²SCAN+rVV10, 0.33 (29%) in optB88-vdW and 0.29 (25%) in RPBE. In rev-vdW-DF2, all of them were too strong. RPBE's error is mostly that of NH₃ and two alkanes, which it binds too weakly or not at all. In rev-vdW-DF2, 7 differences between them of over 0.2 eV (0.61 on average) were 25% off, and 100% had the right sign. So rev-vdW-DF2 missed our pass mark (0.2 eV and 25%, with differences under 50% off and 85% right in sign). Trends between faces are barely tested. No measured case had a halogen, a precursor or a large ligand, or was on Mo or a compound.", "A random 75 early fragments were searched again, about three times as hard and from another seed. In rev-vdW-DF2 that found a state over 0.1 eV lower (3% of a mean formation energy) in 6 of them, by at most 0.8 eV. The larger ones among them had had about 50 to 65 starts on PET-MAD, where later ones have 112."], "first_starts_that_became_something_else_on_PET-MAD": {"cyclo[C(CH3)CCH]*": 4, "CH3CCCH*": 1, "CH2CCHC* + H*": 1}, "formation_energy_eV": {"reaction": "4 CH4(g) → CH3CCHC* + 6 H2(g)", "rev-vdW-DF2": 3.79, "r²SCAN+rVV10": 4.11, "optB88-vdW": 3.76, "RPBE": 4.98, "range": "1.22 eV, 29% of their mean size (0.35 eV without RPBE)", "signs": "agree"}, "in_rev-vdW-DF2": {"bonded": "C to 1 Ni and 2 Si; C to 1 Si", "bonds_to_the_slab_Å": {"C1–Si(s)": [1.85, 1.88], "C1–Ni(s)": [2.11], "C4–Si(s)": [1.87]}, "own_bonds_Å": {"C1–C2": 1.47, "C2–H3": 1.1, "C2–C4": 1.35, "C4–C5": 1.5, "C5–H6": 1.1, "C5–H7": 1.1, "C5–H8": 1.1}, "bader_charge_e": -2.15, "bader_charges_e": {"C1": -1.52, "C2": -0.03, "H3": 0.04, "C4": -0.7, "C5": 0.03, "H6": 0.01, "H7": 0.01, "H8": 0.01}, "work_function_eV": {"clean": 4.92, "with_it": 4.59}, "d_band_centre_of_the_bonded_atoms_when_clean_eV": -2.19, "largest_move_of_a_slab_atom_Å": 0.35, "poses_and_their_eV_above_it_on_the_structures_mesh": [["C to 1 Ni and 2 Si; C to 1 Si", 0.0], ["C to 1 Ni and 2 Si; C to 1 Si", 0.19], ["C to 1 Ni and 2 Si; C to 1 Si", 0.28], ["C to 1 Ni and 2 Si; C to 1 Si; C to 1 Ni and 1 Si", 0.35], ["C to 1 Ni and 2 Si; C to 1 Ni; C to 2 Si", 0.43]], "structure_Å": "C1 0.00 0.00 0.39; C2 0.11 -0.74 1.65; H3 -0.33 -0.27 2.54; C4 0.72 -1.95 1.74; C5 0.89 -2.74 2.99; H6 0.43 -2.24 3.86; H7 0.44 -3.74 2.89; H8 1.96 -2.90 3.22; Ni(s) 0.54 -0.87 -1.46; Si(s) -1.59 0.10 -0.55; Si(s) 1.54 0.86 -0.25; Si(s) 1.37 -2.43 0.05"}, "run_times": ["a search for a fragment's poses with the learned potential PET-MAD (98 atoms): 732 s on 16 vCPUs (AMD EPYC).", "relaxations with a learned potential, and not DFT (98 atoms): 29 s on one shared H100.", "rev-vdW-DF2 relaxation of a slab, 6 runs (90 to 98 atoms): 40 to 123 s each on 16 vCPUs (AMD EPYC).", "rev-vdW-DF2 single point on a slab, with a search for lower electronic states, 3 runs (90 to 98 atoms): 27 to 300 s each on 16 vCPUs (AMD EPYC).", "r²SCAN+rVV10 single point on a slab, with a search for lower electronic states, 2 runs (90 to 98 atoms): 126 to 138 s each on 16 vCPUs (AMD EPYC).", "optB88-vdW single point on a slab, with a search for lower electronic states, 2 runs (90 to 98 atoms): 44 to 58 s each on 16 vCPUs (AMD EPYC).", "RPBE single point on a slab, with a search for lower electronic states, 2 runs (90 to 98 atoms): 29 to 60 s each on 16 vCPUs (AMD EPYC).", "rev-vdW-DF2 force constants of an adsorbate by finite differences in the DFT code, 2 runs (98 atoms): 322 to 323 s each on 16 vCPUs (AMD EPYC)."]}